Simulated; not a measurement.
{"formula": "TiTa2W8", "space_group": "C2/m", "property": "orbital make-up of the electronic states", "method": {"name": "r²SCAN, with Löwdin's projections of the states", "program": "our DFT code", "known_error": "In our tests on 61 crystals, our DFT code and VASP agreed within 0.05 eV on a centre and 1 point on a share nine times in ten, but another choice of orbitals often changes a share by 10 to 60% of itself, and typically moves a centre by 0.1 eV, or by 0.3 for an early metal's d and 0.7 for a metal's p."}, "notes": ["Our DFT code projects the states on free atoms' orbitals, made orthogonal by Löwdin's method, and our own script averages over energy, so counts and shares are approximate.", "A shell's centre is the mean energy of the middle 80% of its filled states, over all its element's atoms, and its marks are the means around their 10% and 90% points. Its count includes its share of the bonds, so a formally empty shell has one too.", "Energies are from the Fermi level, and states are counted down to −17 eV. A shell may have gaps between its marks, so its centre is a mean and needn't be a level. Weight in a distant band can pull a mark far out, and the centre too.", "Densities of states are of both spins, and are converged to about 5%, except beside narrow peaks and in dips. Those at the Fermi level are averaged over about 0.1 eV, so beside a steep edge they take in its tail.", "The rest of the states lies in shells that aren't named, such as most elements' outer s, or in no orbital, as between the atoms. Most metals' empty p shells aren't projected on, so their neighbours' counts and shares take in part of that weight.", "These states are calculated without spin–orbit coupling, which would split Ta 5d and W 5d."], "structure": {"cell": {"a": 16.256, "b": 3.178, "c": 7.155, "beta": 105.61}, "sites": [["Ti", "2a", 0, 0, 0], ["Ta", "4i", 0.2728, 0, 0.3587], ["W", "4i", 0.0889, 0, 0.4503], ["W", "4i", 0.1796, 0, 0.9126], ["W", "4i", 0.3645, 0, 0.8195], ["W", "4i", 0.4541, 0, 0.2759]], "relaxed_in": "r²SCAN", "starting_structure": "a calculated one from the Alexandria database"}, "values": {"filled_shells": {"Ti 3d": {"electrons_per_atom": 2.9, "centre_eV": -1.6, "lower_mark_eV": -4.0, "upper_mark_eV": -0.3}, "Ta 5d": {"electrons_per_atom": 4.0, "centre_eV": -2.33, "lower_mark_eV": -4.7, "upper_mark_eV": -0.6}, "W 5d": {"electrons_per_atom": 5.0, "centre_eV": -2.51, "lower_mark_eV": -4.7, "upper_mark_eV": -0.8}}, "states_at_the_fermi_level_per_eV_per_atom": 0.49, "mean_states_per_eV_per_atom_in_ranges_from_the_fermi_level": {"−1.5 to 0 eV": 1.04, "−0.3 to 0 eV": 0.57, "0 to 0.3 eV": 0.44, "0 to 1.5 eV": 0.43}, "shares_at_the_fermi_level_percent": {"W 5d": 50, "Ta 5d": 18, "Ti 3d": 12, "the rest": 20}, "states_at_the_fermi_level_per_eV_per_atom_of_its_element": {"Ti 3d": 0.64, "Ta 5d": 0.48, "W 5d": 0.34}}, "ground_state": {"method": "r²SCAN", "program": "our DFT code", "energy_above_hull_meV_per_atom": 32, "magnetic_order": "none"}, "notes_on_the_results": {"notes": ["Within 1.5 eV of the Fermi level the density of states, per eV and atom and averaged over about 0.1 eV, is highest (1.44) at −1.20 eV. It stays above half of that from −2.93 to −0.28 eV, which reaches beyond those 1.5 eV. Within 1.5 eV of the Fermi level it is lowest (0.35) at +0.85 eV."]}, "run_times": {"this_property": ["Our DFT code, r²SCAN single point with density of states (11 atoms, 605 k-points, 4,410-point k-mesh for the density of states): 99 s on 16 vCPUs (AMD EPYC)."]}}